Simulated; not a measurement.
{"series": "Crystals of Fe with 3 ligands bound by 2 O", "what_changes": "the ligands, or the crystal's form", "about": "These values are gathered from the members' own records, and the series may have further members that aren't given here. A pair of members is compared in the methods that have both. The methods disagree on it if two put it in opposite orders, each by more than any stated margin, and it's otherwise too close to tell if one is within that margin. Signs are counted likewise. A percentage is null where the mean size is within the margin. Agreement between methods doesn't show that they're right.", "quantities": [{"quantity": "the static energy of sublimation, in kJ/mol", "methods_and_checks": ["Plane-wave PAW DFT in VASP 6.6.1, at 520 eV, without spin–orbit coupling. rev-vdW-DF2 relaxed the crystal, with its cell and in its starting symmetry unless a mode at Γ proved clearly unstable, and the free molecule. r²SCAN-D4, r²SCAN+rVV10 and, in all but the dearest crystals, PBE0-D4 are single points on those structures. The compound is taken to stay this crystal and to evaporate whole: melting, other crystal forms, the loss of a ligand and decomposition weren't calculated, so a value doesn't show that it can be sublimed. In a check against measurements, rev-vdW-DF2 met our marks for enthalpies and temperatures, but missed our mark for changes between like compounds. They're mostly halides, carbonyls, cyclopentadienyls and β-diketonates, with no amide or alkoxide. Some vibrations, single points and gases' shapes were redone after its first scores. On 69 measured crystals the enthalpy's mean error was 13% in rev-vdW-DF2, 13% in r²SCAN-D4, 19% in r²SCAN+rVV10 and 11% in PBE0-D4, with biases of +8%, +3%, +17% and +3%. Part of that is the measurements', as two of one compound differ by 13% on average, in the 39 that have several. In rev-vdW-DF2 the change between 92 like pairs was off by 14 kJ/mol (81% of its mean size), with the right sign in 40 of the 53 changes of 10 kJ/mol or more. On 29, the kelvins at which a measured pressure is reached were off by 8%, 12%, 8% and 12%, in that order of methods, and the pressures by a mean 1.0, 1.6, 1.0 and 1.7 powers of ten. For the 16 metal-organics, hypothetical packings included, log10 of the calculated pressure over the measured one averaged +1.2, +1.9, +0.1 and +2.4, and 9 M(acac)3's entropies of sublimation were 12 to 20% too high, which r²SCAN+rVV10's high enthalpies offset. Hypothetical packings were off by 24% in 25 enthalpies and 15% in 6 temperatures, in rev-vdW-DF2. The worst temperature, ZrBr4's, was off by -44%."], "members": [{"member": "Fe(C5H7O3)3 (C5H7O3 is COC(=O)C=C(C)[O-]) in P-1, hypothetical, packed as its analogue in COD 2224525", "rev-vdW-DF2": 141.3, "r²SCAN-D4": 133.0, "r²SCAN+rVV10": 149.2, "PBE0-D4": 130.6}, {"member": "Fe(C6H6NO2)3 (C6H6NO2 is CC(=O)C(C#N)=C(C)[O-]) in P2_1/c, COD 7005411", "rev-vdW-DF2": 180.8, "r²SCAN-D4": 172.0, "r²SCAN+rVV10": 191.6}, {"member": "Fe(C7H9O2)3 (C7H9O2 is CC(=O)C1=C([O-])CCC1) in P2_1/c, hypothetical, packed as its analogue in COD 2234989", "rev-vdW-DF2": 189.9, "r²SCAN-D4": 176.5, "r²SCAN+rVV10": 199.7, "PBE0-D4": 169.8}, {"member": "Fe(C5H6ClO2)3 (C5H6ClO2 is CC(=O)C(Cl)=C(C)[O-]) in C2/c, COD 2235089", "rev-vdW-DF2": 153.1, "r²SCAN-D4": 140.5, "r²SCAN+rVV10": 161.3, "PBE0-D4": 137.1}, {"member": "Fe(C9H15O2)3 (C9H15O2 is CCCCC(C(C)=O)=C(C)[O-]) in P-1, hypothetical, packed as its analogue in COD 4345632", "rev-vdW-DF2": 195.1, "r²SCAN-D4": 176.5, "r²SCAN+rVV10": 203.0, "PBE0-D4": 166.2}, {"member": "Fe(C8H13O3)3 (C8H13O3 is CC([O-])=CC(=O)OC(C)(C)C) in P2_1/c, COD 2011456", "rev-vdW-DF2": 162.3, "r²SCAN-D4": 144.2, "r²SCAN+rVV10": 168.7, "PBE0-D4": 137.7}, {"member": "Fe(thd)3 (thd is CC(C)(C)C(=O)C=C([O-])C(C)(C)C) in C2/c, hypothetical, packed as its analogue in COD 4110801", "rev-vdW-DF2": 155.4, "r²SCAN-D4": 136.3, "r²SCAN+rVV10": 160.4}, {"member": "Fe(hfac)3 (hfac is FC(F)(F)C(=O)C=C([O-])C(F)(F)F) in P2_1/c, hypothetical, packed as its analogue in COD 4318157", "rev-vdW-DF2": 120.9, "r²SCAN-D4": 125.0, "r²SCAN+rVV10": 154.7, "PBE0-D4": 106.5}], "agreement": {"margin": 2.0, "all methods": {"on_each_member's_sign": {"agree": 8, "disagree": 0}, "on_each_pair's_order": {"agree": 24, "disagree": 3, "too_close_to_tell": 1}}, "r²SCAN-D4 against rev-vdW-DF2": {"on_each_member's_sign": {"agree": 8, "disagree": 0}, "on_each_pair's_order": {"agree": 26, "disagree": 1, "too_close_to_tell": 1}, "mean_difference": -11.9, "mean_absolute_difference_as_percent_of_the_mean_size": 7.9, "mean_absolute_difference_in_changes_between_members_as_percent_of_their_mean_size": 28.5}, "r²SCAN+rVV10 against rev-vdW-DF2": {"on_each_member's_sign": {"agree": 8, "disagree": 0}, "on_each_pair's_order": {"agree": 26, "disagree": 1, "too_close_to_tell": 1}, "mean_difference": 11.2, "mean_absolute_difference_as_percent_of_the_mean_size": 6.9, "mean_absolute_difference_in_changes_between_members_as_percent_of_their_mean_size": 26.9}, "PBE0-D4 against rev-vdW-DF2": {"on_each_member's_sign": {"agree": 6, "disagree": 0}, "on_each_pair's_order": {"agree": 13, "disagree": 1, "too_close_to_tell": 1}, "mean_difference": -19.1, "mean_absolute_difference_as_percent_of_the_mean_size": 11.9, "mean_absolute_difference_in_changes_between_members_as_percent_of_their_mean_size": 23.9}}}]}